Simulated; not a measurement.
{"formula": "BaTe2F10", "space_group": "C2/c", "property": "point defect", "of": {"defect": "Sb on Te's site"}, "method": {"name": "r²SCAN+rVV10 supercell at one k-point, searched from several starting structures in PBEsol, corrected for its size, and set against HSE06's band edges", "program": "VASP 6.6.1, with our DFT code for the band edges and the permittivity, and pydefect 0.10.1 for the correction"}, "notes": ["Charges from +1 to −1 were calculated, in a supercell of 78 atoms whose images lie 10.0 Å apart. There, at one mean-value k-point, away from Γ, VASP relaxed nine defect structures with PBEsol, and then, with r²SCAN+rVV10, the best at each charge that the defect held. A relaxation stops, often at its first step in the second functional, once it is predicted to gain under 4 meV more in the first or 8 meV in the second, and that gain is counted. One that runs out of steps may have up to 50 meV left. The size correction (after Kumagai and Oba) uses a static permittivity of 6.4 to 10.0 by axis.", "Only the nearest neighbours are listed, so longer bonds may be left out.", "The remaining notes are on the crystal's structure and ground state.", "The gap of a halide in r²SCAN+rVV10 is typically 25 to 35% too narrow, by our tests."], "caution": "Some of these results are doubtful; see the notes after them.", "structure": {"cell": {"a": 17.112, "b": 4.816, "c": 9.992, "beta": 111.54}, "sites": [["Ba", "4e", 0, 0.04, 0.25], ["Te", "8f", 0.1606, 0.452, 0.5642], ["F", "8f", 0.061, 0.2538, 0.555], ["F", "8f", 0.0737, 0.4389, 0.8695], ["F", "8f", 0.1094, 0.2747, 0.1522], ["F", "8f", 0.1676, 0.0968, 0.4625], ["F", "8f", 0.2024, 0.2612, 0.7485]], "relaxed_in": "r²SCAN+rVV10", "starting_structure": "a calculated one from the Materials Project"}, "values": {"stable_charges": null, "transition_levels": null, "formation_energy_with_fermi_level_at_valence_band_top_eV": null, "formation_energy_with_fermi_level_in_mid_gap_eV": null}, "ground_state": {"method": "r²SCAN+rVV10", "program": "our DFT code", "energy_above_hull_meV_per_atom": 0, "magnetic_order": "none"}, "notes_on_the_results": {"notes": ["The band edges are HSE06's, by our DFT code, 6.6 eV apart. Aligned by the mean electrostatic potential, HSE06's valence-band top lies 0.64 eV below r²SCAN+rVV10's, and its conduction-band bottom 0.41 eV above r²SCAN+rVV10's, whose gap is 5.51 eV with the supercell's settings. These values leave out spin–orbit coupling, which narrows the ground state's gap by 0.10 eV. Unless it is said below, a deep level stays put while those edges move, so its depth changes by that edge's shift.", "The defect's levels aren't settled, since at a charge of +1 a run didn't finish or didn't settle.", "The study goes on without counting those runs of the defect, so none of the numbers below is settled. As the Fermi level rises through the gap, the defect's charge goes from +1 to −1. (+1/−1) lies 2.87 eV above the valence-band top and 3.69 eV below the conduction-band bottom. It takes more than one electron at once (negative U), and there the charge 0 lies 0.26 eV higher. A missing state could only deepen the acceptor level.", "At a charge of −1, it has 5 F at 2.02 to 2.18 Å, where Te had 5 F at 1.92 to 2.04 Å. At a charge of +1, it has 6 F at 1.88 to 1.92 Å, where Te had 5 F at 1.92 to 2.04 Å, and lies 0.3 Å off the site, and one F atom has moved 1.4 Å towards the defect's site.", "Formation energy, not settled: 0.32 eV with the Fermi level in mid-gap (−2.14 eV at the valence-band top and −2.95 eV at the conduction-band bottom), under the conditions of growth that favour the defect most, with chemical potentials, counted from the elements at 0 K, of −1.84 eV for Sb and −0.68 eV for Te, in equilibrium with solid SbF₃ from the Materials Project and solid BaSbF₇ (structure by analogy). Where the energy is below zero, the defect would form until it had moved the Fermi level.", "At a charge of 0 the defect can capture an electron from the conduction-band bottom, which frees 3.95 eV. Its luminescence isn't settled, since its levels aren't, so these numbers are only for information. The atoms then move, by 4.1 amu^½ Å in mass-weighted distance, and give 1.60 eV to phonons, so the emission peaks at 2.35 eV. Of that relaxation, 0.48 eV is the correction for the cell's size, mostly for the ions' polarisation beyond it. The motion and its forces are only those within the cell. By the forces that set off that motion, the phonons' mean energy is 59 meV, and so the Huang–Rhys factor is 27. That makes the band 0.72 eV wide at half its height in the cold, and 0.80 eV at 300 K. The two states' parabolas cross 0.87 eV up, which is the classical barrier to capture without light. Any error in HSE06's gap passes into these energies. This capture is at the level (0/−1), 2.61 eV above the valence-band top and 3.95 eV below the conduction-band bottom. That isn't among the levels above, since the state at a charge of 0 misses being stable by 0.26 eV where it comes nearest. In that state, with one unpaired electron and 42% of the atoms' spin on one Sb, it has 5 F at 1.94 to 2.01 Å, where Te had 5 F at 1.92 to 2.04 Å.", "At a charge of +1 at least one starting structure didn't settle, or rearranged the whole cell, and is left out."], "on_the_method": {"known_error": "Twenty donors' levels were 0.15 eV from measured ones on average, but the seven deeper than 0.1 eV were 0.4 off and the worst 1.4; formation energies were 0.5 eV off for Schottky and Frenkel pairs, nearly all in halides, and a like calculation of neutral oxygen vacancies was 0.8 eV off."}}, "run_times": {"this_property": ["Our DFT code, r²SCAN single point (26 atoms, 30 k-points): 13 s on 4 vCPUs (AMD EPYC).", "Our DFT code, r²SCAN single point (26 atoms, 108 k-points): 18 s on 16 vCPUs (AMD EPYC).", "Our DFT code, r²SCAN single point with band energies, 3 runs (26 atoms, 30 k-points): from 12 s (bands at 33 k-points) to 14 s (bands at 67 k-points) on 16 vCPUs (AMD EPYC), summing to 39 s.", "Our DFT code, HSE06 single point with band energies (26 atoms, 16 k-points, bands at 4 k-points): 2.2 min on 16 vCPUs (AMD EPYC).", "Our DFT code, r²SCAN single point with band energies (26 atoms, 60 k-points, bands at 4 k-points): 23 s on 4 vCPUs (Intel Xeon 6975P-C).", "Our DFT code, r²SCAN DFPT Γ-point phonons, permittivity and Born charges with their ground state (26 atoms, 30 k-points, further k-points of its own for the field's response): 77 s on 16 vCPUs (AMD EPYC).", "pydefect, finite-size charge corrections, 9 runs: 2 to 3 s each on 4 vCPUs, summing to 21 s.", "Its runs, timed or not, include those on the perfect crystal, and any on an element, but not those behind its hull of competing phases."]}}